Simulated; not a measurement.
{"formula": "Ba3In2O5Cl2", "space_group": "I4/mmm", "property": "spin–orbit splittings at the band edges", "method": {"name": "r²SCAN with spin–orbit coupling", "program": "dft", "known_error": "In our tests on 11 semiconductors with no atom heavier than tellurium, r²SCAN's split-off energies were typically 5% under the measured ones (in Carrier and Wei, arXiv:cond-mat/0403409), while its gaps are usually too narrow, and its spin splittings have had only one test against measurement (Sakano et al., arXiv:1205.3005)."}, "notes": ["The bands, and so the gap, were made self-consistent with spin–orbit coupling, with no atom moved.", "The crystal has an inversion, which with time reversal keeps every level twofold, so no band's spins are split.", "Coordinates of k are in the reciprocal axes of the conventional cell.", "The remaining notes are on the crystal's structure and ground state.", "The gap of an oxide of Zn, Cd, In or tetravalent Sn in r²SCAN is often half the real one."], "values": {"r²SCAN_gap_without_the_coupling_eV": 2.18, "r²SCAN_gap_with_the_coupling_eV": 2.18, "valence_top_at": "near k = (0.5, 0.5, 0.08)", "conduction_bottom_at": "Γ", "valence_spin_splitting_meV": 0, "valence_spin_splitting_coefficient_α_eV_Å": 0, "conduction_spin_splitting_meV": 0, "conduction_spin_splitting_coefficient_α_eV_Å": 0}, "structure": {"cell": {"a": 4.254, "c": 25.125}, "sites": [["Ba", "2a", 0, 0, 0], ["Ba", "4e", 0, 0, 0.1605], ["In", "4e", 0, 0, 0.4177], ["O", "2b", 0, 0, 0.5], ["O", "8g", 0, 0.5, 0.0933], ["Cl", "4e", 0, 0, 0.2952]], "relaxed_in": "r²SCAN", "starting_structure": "a measured one from the Crystallography Open Database"}, "ground_state": {"method": "r²SCAN", "program": "dft", "energy_above_hull_meV_per_atom": 0, "magnetic_order": "none"}, "notes_on_the_results": {"notes": ["Without the coupling, neither edge is a threefold level that lies clear of the other bands, so no split-off energy is given."]}, "run_times": {"this_property": ["r²SCAN+SOC single point with band energies (12 atoms, 49 k-points, with a search for the band edges over many further k-points): 12 s on 16 vCPUs (AMD EPYC)."]}}